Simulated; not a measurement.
{"film": "amorphous Ga–Zn oxide (Ga:Zn = 2:1)", "defect": "one H in an oxygen vacancy", "series": "Single H atoms in oxygen vacancies in amorphous Ga–Zn oxide (Ga:Zn = 2:1), from site to site", "method": "Plane-wave PAW DFT in our DFT code, at the one k-point (¼, ¼, ¼) and at the film's own fixed lattice. r²SCAN found the structures, with the middle of a smooth cutoff at 330 eV in the searches and then at 540 eV. HSE06, DD-PBE0 and HISS are single points at those structures, at 510 eV. DD-PBE0 has 1/ε∞ = 0.313 of exact exchange, by the film's calculated ε∞, and HISS is a double range-separated hybrid. An even number of electrons was relaxed without spin, and then tested for a lower magnetic state in r²SCAN, but in the hybrids only at saddles with a narrow gap. \"HSE06, relaxed\" is no single point, but has each structure converged again in HSE06. At each charge DFT relaxed starting structures about the site, and for a full shell that stayed there a learned potential proposed more. The lowest form at the site was taken, which needn't be the lowest in the cell. Where hops were searched, it then settled, step by step, into any lower minimum that it reaches with its electrons kept, either over less than 0.2 eV or, if that minimum is no hop away, by a way no higher than its lowest hop. Values are for the settled form unless they say otherwise. Only forms with the H on metal were searched, and a hydroxyl beside trapped electrons may lie lower. Further electrons count as the defect's if a metal within 4.2 Å of the H has a good share of them, so their trap may be a new bond beside it. Some starts at −1 moved metals or an O by 1 to 3 Å to make room for one, and how fast such a form arises is unknown. The learned potential followed up only the first round of those starts, and only where that gave a new or lower form. A formation energy has the Fermi level at the conduction edge, counts O from ½O₂ and H from ½H₂ at rest, and has Kumagai and Oba's correction for a charge's images. A level (q/q′) is the Fermi level at which those charges tie. Levels are counted from the same method's conduction edge in the perfect cell, with its atoms at rest, so a negative one is in the gap and a positive one in the band. That edge is at Γ, from a 2×2×2 mesh. Electrons that spread over more than a quarter of the atoms are the band's, and give no value. Atoms' shares and charges, lengths and harmonic wavenumbers are r²SCAN's. A free energy adds the ideal gas and three modes for each atom that comes or goes, and no other change in the film's vibrations or edges. To see whether the glass itself had relaxed, each full shell's form was undone, with any missing O put back in the best of up to 25 holes. A form one hop away wasn't, and may include such a gain. It's the end of one of the lowest few hops, and others may end lower. In, Ga and Zn count as bonded to O within 2.65, 2.35 and 2.5 Å, and to H within 2.45, 2.2 and 2.25. A bond to O is broken or made if it passes that by 0.15 Å on both sides. Coordinates are in Å from the O, the vacant site, the H or the middle of two H.", "film's_making": "The film is modelled by 8 cubic, periodic and stoichiometric cells of 168 atoms, with no surface and no hydrogen of their own. A learned potential cooled each from a melt, at 10 K/ps from 1,900 to 700 K, at no pressure. r²SCAN relaxed the cells to zero pressure, though a cube keeps a shear stress of about 1 GPa, and aged them: it put a vacancy (neutral, and +2) or a proton at each O, or a hydride beside each metal atom, relaxed, undid that and relaxed again, and kept any form that was over 0.04 eV lower with no O–O or metal–metal bond. A wider search can still find lower ones. A sputtered or ALD film isn't made so, and its structure may differ.", "known_errors": "At 34 sites r²SCAN's search was repeated with twice the effort and another seed. Of their 60 forms, 49 kept their energy within 0.05 eV. Seven came out lower, by up to 0.4 eV (about 30% of r²SCAN's gap), and four higher, by up to 0.75. Forms in five compositions were relaxed again in cells eight times as large, in r²SCAN at the lower cutoff and with no new search. Some bare vacancies then gave their electrons to the band, and fell by 0.4 to 1.5 eV (30% of r²SCAN's gap or more), so the small cell can hold forms that a film wouldn't. They were all three neutral ones whose filled level lay within 0.3 eV of the conduction edge, three of 13 from there to 0.7, and seven of nine at +1 within 0.6, but none of 13 deeper forms. With electrons kept at the defect, 39 levels moved by 0.05 eV (root mean square; 4% of that gap), and 81 formation energies by 0.06, but 20 others, in which more than five atoms move over 0.5 Å, by 0.18 (15%). At the same structures, 16 r²SCAN levels differed in VASP by 0.04 eV, and 40 formation energies by 0.07 (root mean squares; 3 and 5% of the gap). From each method's conduction edge, 29 levels lay on average 0.57 eV higher in r²SCAN than in the RPA with G₀W₀'s edge, and 0.40 higher in HSE06 (19 and 14% of G₀W₀'s gap). DD-PBE0's and HISS's differed from the RPA's by 2 and 5% of it (root mean squares), though their gaps are 17% wider. Those tests were made before starts that rearrange the film were added at −1. With about twice the starts, that form's energy then stayed within 0.05 eV at 11 of 16 sites, fell at two, by up to 0.7 eV (about half of r²SCAN's gap), and rose at three, by up to 0.5. In cells eight times as large, 20 forms with two electrons trapped beside one H were relaxed again too. Five of the nine whose filled level lay over r²SCAN's conduction edge or within 0.3 eV of it gave them to the band, but none of 11 deeper ones. With their electrons kept, their levels moved by 0.05 eV (root mean square; 3% of r²SCAN's gap). ", "lab_check": "We found no measured thermodynamic level or formation energy of this defect in an amorphous film, so those and their trends with composition are unchecked. In crystalline ZnO, r²SCAN makes H on an O site a shallow donor, as is observed. Five of hydrogen's harmonic wavenumbers in crystalline ZnO and In₂O₃ were 5.3% from measured ones in r²SCAN (root mean square, with the stretches' anharmonicity taken out), which just misses our bar of 5%. This defect's two were 8% low and 5% high. HSE06's gap of amorphous InGaZnO₄ is 21% under measured ones, and DD-PBE0's and HISS's are 8 to 9% over.", "cell": {"atoms": "Ga48 Zn24 O96", "side_Å": 12.94, "film's_density_g/cm³": 5.08}, "site": "cell 8, site 148 (Ga2Zn), an O that was chosen at random, apart from its cell's others", "that_O_in_the_perfect_film": {"its_metals_(and_how_many_O_each_has)": "Ga at 1.83 Å (4 O), Ga at 1.94 Å (5 O), Zn at 2.09 Å (4 O)", "Bader_charge_e": -1.34, "electron's_potential_energy_over_the_mean_at_O_eV": 0.29, "atoms_within_3.5_Å_xyz": "O 0.00 0.00 0.00; Ga -0.07 0.55 1.75; Ga -0.43 0.19 -1.88; Zn 1.77 -1.08 -0.26; Ga -2.22 -0.76 0.27; O -2.27 0.45 -1.12; O 1.30 -0.69 -2.11; O -1.68 -0.35 2.02; O 1.14 -2.57 0.76; O -0.15 2.40 1.95; O 1.38 0.14 2.77; O -1.93 -2.47 -0.45; O -0.07 3.29 -0.65; Zn -0.37 -3.40 -0.12; O -0.52 1.66 -2.99; O -1.01 -1.24 -3.11"}, "cell's_gap_eV": {"r²SCAN": 2.05, "HSE06": 3.3, "DD-PBE0": 4.65, "HISS": 4.25, "HSE06, relaxed": 3.33}, "calculated_static_permittivity_in_the_correction": 10.4, "charges": [{"charge": "+1", "starting_structures": "25", "hydrogen_is": "H on metal", "hydrogen": [{"nearest_O_Å": 2.461, "its_metals": "Ga at 1.59 Å (3 O), Zn at 1.92 Å (3 O)", "Bader_charge_e": -0.44}], "from_the_chosen_site_Å": 0.58, "film's_change": {"furthest_move": "O by 1.35 Å", "move_over_0.5_Å": "5 O and 2 Ga", "bonds_broken": "1 Ga–O", "bonds_made": "1 Ga–O and 1 Zn–O"}, "atoms_within_3.5_Å_xyz": "H 0.00 0.00 0.00; Ga -0.42 0.26 1.51; Zn 1.29 -1.33 -0.50; O 0.41 -1.05 -2.19; O -2.10 -0.60 1.57; O 0.96 -0.19 2.61; O -0.51 2.11 1.78; Ga -1.14 -0.15 -2.67; O 0.65 -2.81 0.46; Ga -2.79 -1.09 -0.10; Zn 2.52 0.53 1.60; O -2.63 0.08 -1.51; O 2.96 -0.73 0.16; O 2.20 2.10 0.50; O -0.50 2.91 -0.89; Ga 0.64 3.06 0.62", "H's_wavenumbers_cm⁻¹": [1863, 829, 638], "formation_energy_eV": {"r²SCAN": 3.37, "HSE06": 3.55, "DD-PBE0": 4.17, "HISS": 4.19, "HSE06, relaxed": 3.56}, "of_which_the_images'_correction_in_r²SCAN_eV": 0.16, "to_add_for_a_free_energy_eV": {"note": "Those two gases can't be in equilibrium together. In H₂, water sets a far lower potential for O, which wasn't calculated."}}, {"charge": "0", "starting_structures": "11, of which 6 gave electrons to the conduction band", "hydrogen_is": "H on metal", "hydrogen": [{"nearest_O_Å": 2.534, "its_metals": "Ga at 1.58 Å (3 O), Zn at 1.92 Å (3 O)", "Bader_charge_e": -0.45}], "trapped_electrons": {"of_the_highest_filled_level": "Ga with 3 O has 28% (and gains 0.45 e), Zn with 3 O has 19% (and gains 0.21 e)", "closest_of_those_metals": "Ga–Zn at 2.64 Å, against 3.30 in the perfect film"}, "from_the_chosen_site_Å": 0.83, "film's_change": {"furthest_move": "O by 1.47 Å", "move_over_0.5_Å": "4 O, 2 Zn and 1 Ga", "bonds_broken": "1 Ga–O and 2 Zn–O", "bonds_made": "2 Ga–O and 3 Zn–O"}, "trapped_electrons'_Kohn–Sham_level_eV": {"r²SCAN": -1.14, "HSE06": -1.9, "DD-PBE0": -3.12, "HISS": -2.59, "HSE06, relaxed": -1.86}, "formation_energy_eV": {"r²SCAN": 4.55, "HSE06": 4.55, "DD-PBE0": 4.66, "HISS": 4.94, "HSE06, relaxed": 4.55}}, {"charge": "−1", "starting_structures": "60, of which 24 gave electrons to the conduction band, 3 trapped their charge elsewhere in the film and 4 went to another place or bonding", "hydrogen_is": "H on metal", "hydrogen": [{"nearest_O_Å": 2.493, "its_metals": "Ga at 1.58 Å (3 O), Zn at 1.90 Å (3 O)", "Bader_charge_e": -0.45}], "trapped_electrons": {"of_the_highest_filled_level": "Ga with 3 O has 27% (and gains 0.75 e), Zn with 3 O has 23% (and gains 0.40 e)", "closest_of_those_metals": "Ga–Zn at 2.35 Å, against 3.30 in the perfect film"}, "from_the_chosen_site_Å": 1.02, "film's_change": {"furthest_move": "O by 1.82 Å", "move_over_0.5_Å": "2 O, 2 Zn and 2 Ga", "bonds_broken": "2 Ga–O and 2 Zn–O", "bonds_made": "2 Ga–O and 3 Zn–O"}, "atoms_within_3.5_Å_xyz": "H 0.00 0.00 0.00; Ga -0.71 0.10 1.41; Zn 0.89 -1.59 -0.55; O -1.90 -1.27 -0.99; Zn 2.18 0.42 1.42; O 0.68 -0.23 2.55; O 0.46 -1.11 -2.41; O -0.89 1.96 1.63; O 2.58 -0.94 0.08; O 1.85 2.03 0.37; Ga -1.30 -0.35 -2.42; Ga 0.20 2.89 0.44; O -2.34 -0.70 1.65; O -0.02 -3.02 0.31; O -0.94 2.78 -1.03; Ga -3.34 -0.54 0.01; Zn 2.52 1.93 -1.44", "H's_wavenumbers_cm⁻¹": [1827, 855, 777], "trapped_electrons'_Kohn–Sham_level_eV": {"r²SCAN": -0.75, "HSE06": -1.44, "DD-PBE0": -2.6, "HISS": -2.0, "HSE06, relaxed": -1.49}, "formation_energy_eV": {"r²SCAN": 4.01, "HSE06": 3.68, "DD-PBE0": 3.23, "HISS": 3.68, "HSE06, relaxed": 3.65}, "of_which_the_images'_correction_in_r²SCAN_eV": 0.11, "to_add_for_a_free_energy_eV": {"note": "Those two gases can't be in equilibrium together. In H₂, water sets a far lower potential for O, which wasn't calculated."}}], "level_(+1/−1)_from_the_conduction_edge_eV": {"r²SCAN": 0.32, "HSE06": 0.07, "DD-PBE0": -0.47, "HISS": -0.26, "HSE06, relaxed": 0.05}, "stable_charge_at_the_conduction_edge,_before_any_hop": {"r²SCAN": "+1", "HSE06": "+1", "DD-PBE0": "−1", "HISS": "−1", "HSE06, relaxed": "+1"}, "those_methods_agree_on_it": false, "formation_energy_of_this_site's_vacancy_with_no_H,_before_any_settling_elsewhere,_by_charge_eV": {"+2": {"r²SCAN": 4.59, "HSE06": 5.02, "DD-PBE0": 6.24, "HISS": 6.18, "HSE06, relaxed": 5.06}, "0": {"r²SCAN": 3.81, "HSE06": 3.63, "DD-PBE0": 3.75, "HISS": 4.04, "HSE06, relaxed": 3.63}}, "energy_of_filling_it_from_H₂,_for_each_H,_with_electrons_at_the_conduction_edge_eV": {"from charge 0 to +1": {"r²SCAN": -0.43, "HSE06": -0.08, "DD-PBE0": 0.42, "HISS": 0.15, "HSE06, relaxed": -0.07}, "from charge +2 to +1": {"r²SCAN": -1.21, "HSE06": -1.47, "DD-PBE0": -2.07, "HISS": -1.99, "HSE06, relaxed": -1.5}}, "notes": ["At charge +1, the film doesn't go back once the defect is undone, but in r²SCAN stays 0.12 eV over where it began.", "At charge −1, the film doesn't go back once the defect is undone, but in r²SCAN stays 0.07 eV over where it began."], "note_on_the_runs": "A run of rough relaxations has up to four, with the time of all and the steps of the longest.", "run_times": ["rough r²SCAN relaxations of a search, in our DFT code, 48 runs (168 atoms): 102 to 4,604 s each on 4 vCPUs (AMD EPYC, Intel Xeon).", "relaxations with a learned potential, and not DFT, 2 runs (168 atoms): 5 to 9 s each on one shared H100.", "rough r²SCAN relaxations of a search, in our DFT code, 9 runs (168 atoms): 12 to 33 s each on one H100.", "r²SCAN relaxation and single point, in our DFT code, 5 runs (168 atoms): 12 to 21 s each on one H100.", "single points in HSE06, DD-PBE0, HISS, with the search for lower states, in our DFT code, 4 runs (168 atoms): 38 to 142 s each on one H100.", "HSE06 relaxation and single point, in our DFT code, 4 runs (168 atoms): 20 to 58 s each on one H100.", "r²SCAN force constants by finite differences, in our DFT code, 3 runs (168 atoms): 355 to 457 s each on 8 vCPUs (AMD EPYC 9755, Intel Xeon).", "the molecule O₂ in each method, in our DFT code (2 atoms): 43 s on one H200.", "the molecule H₂ in each method, in our DFT code (2 atoms): 56 s on one H200.", "r²SCAN relaxation and single point, in our DFT code (168 atoms): 240 s on 8 vCPUs (Intel Xeon).", "single points in r²SCAN, HSE06, DD-PBE0, HISS, with the search for lower states, in our DFT code (168 atoms): 124 s on one H100.", "single points in HSE06, with the search for lower states, in our DFT code (168 atoms): 38 s on one H100."]}